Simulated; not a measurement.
{"film": "hydrogenated amorphous silicon carbide (SiC:H) with 42% H", "guest": "Ir", "method": "Plane-wave PAW DFT in our DFT code, at Γ, in fixed periodic cells with one added atom of the guest. Many starts were proposed by a learned potential, and r²SCAN found every structure here, with a cutoff of 330 eV, coarse grids and a held total spin. Energies are single points at those structures, with a free spin and the program's search for lower electronic states, in r²SCAN, r²SCAN+rVV10 and PBEsol at 570 eV, and in HSE06 and DD-PBE0 at 510 eV. (The cutoffs are smooth, and the program's warnings quote their upper ends, 10% higher.) Another method may prefer another site, spin or path than r²SCAN's. DD-PBE0 is PBE0 with 1/ε∞ of exact exchange, here 0.24. A full shell with a wide gap was tested for a magnetic state only in r²SCAN. There is no spin–orbit coupling, and no thermal or zero-point term. A cell's highest filled and lowest empty Kohn–Sham levels are given where they lie at the guest, shifted for its images, which can put them outside the gap.", "cells": "The film is modelled by 5 periodic cells, with no surface, which were chosen from 12 for a low energy and a wide gap. Each was built from chosen groups, with no dangling bond, by Wooten, Winer and Weaire's bond switching on our own rough springs, at a chosen 1.95 g/cm³, so its chemistry is assumed, and a deposited film has more defects. The learned potential PET-MAD-S 1.6 then relaxed each, with or without a brief anneal, and kept whichever of 70 or more local disturbances lowered it, and r²SCAN+rVV10 relaxed it to zero stress. This record uses 3 of them.", "check_against_measurements": "We found no measured energy of solution or charge level to check these against. Ten ions' bonds in silica, two silicate glasses and As₂Se₃ were a mean of 3.7% from those in X-ray absorption, and mostly too long, which missed our mark of 3%. The measured ions have compensating charges nearby, which these lack, and six are in a glass of another composition.", "known_errors": "Cells scatter by a median 0.14 eV, and in 10 trials another seed's first search moved the stablest energy by a mean of 0.15 eV (each about 6% of a typical one), and at worst by 0.65 eV. In cells four times as large, 9 energies at charge +1 moved by a mean of 0.02 eV (about 1%), 16 at +2 by 0.10 eV (2%), and 10 at higher charges by 0.25 eV (5%), and at worst by 0.53 eV. About a tenth of charged sites have a potential that is centred away from the guest, and can be further off. VASP's r²SCAN, at the same structures, differed from 21 energies of solution by a mean of 0.04 eV (1.5%). A search twice as hard found a site over 0.1 eV lower for 16 of 81 charges, and ended that much higher for 3. Real films have rarer and deeper sites, and other defects, than a few small cells do, and their density may differ.", "film_alone": {"atoms_in_a_cell": {"Si": 40, "C": 44, "H": 60}, "density_g_per_cm3": 1.98, "r²SCAN_permittivity_at_Γ_as_a_median_of_three_cells": {"static": 5.76, "optical": 4.25}, "gap_at_Γ_eV": {"r²SCAN": 3.09, "r²SCAN+rVV10": 3.06, "PBEsol": 2.67, "HSE06": 3.7, "DD-PBE0": 4.37}}, "definitions": "An energy of solution is that of moving one atom from its own crystal (fcc Ir, relaxed in each semilocal method on a dense mesh), or from the vacuum, to the lowest site found in a cell. Any electrons go to or from the middle of that method's gap. A real contact sets another Fermi level, and each eV higher adds the charge × 1 eV, so a negative energy needn't mean that the metal dissolves. A charge is the whole cell's, and needn't be the guest's oxidation state. Its images are corrected by Kumagai and Oba's scheme. Charges from −1 to +3 were tried. A learned potential relaxed over 100 starts in a cell, in its voids and its bonds, and at each charge r²SCAN relaxed the lowest few and some others. In cell 2 r²SCAN also started from low sites found there for Pt. The guest replaces no atom, so a slow reaction with the film could end lower. A charge has values only if r²SCAN leaves no loose electron, hole or spin in the film in at least half of the cells, though the film's own bonds may take up or give a pair of electrons. A level under 0 or over the gap lies in a band. Two of the film's atoms count as bonded up to 0.33 Å over their covalent radii's sum, unless both are Si, Ge, B or P and they share two or more N, O or C neighbours. A bond is listed as broken or made only if their distance also changes by over 0.5 Å, and a metal's contacts with metals, Si or Ge aren't listed.", "stablest_charge_at_mid-gap": {"r²SCAN": "−1", "r²SCAN+rVV10": "−1", "PBEsol": "−1", "HSE06": "−1", "DD-PBE0": "−1"}, "its_mean_energy_of_solution_eV": {"from_its_crystal": {"r²SCAN": 0.58, "r²SCAN+rVV10": 0.63, "PBEsol": 0.77}, "from_the_free_atom": {"r²SCAN": -6.53, "r²SCAN+rVV10": -6.95, "PBEsol": -7.6, "HSE06": -5.79, "DD-PBE0": -5.79}}, "references'_moments_μB": {"the_free_atom": 3.0}, "mean_charge_levels_over_the_valence_edge_eV": {"r²SCAN": {"+1/0": 0.62, "0/−1": 1.4}, "r²SCAN+rVV10": {"+1/0": 0.63, "0/−1": 1.38}, "PBEsol": {"+1/0": 0.65, "0/−1": 1.12}, "HSE06": {"+1/0": 1.02, "0/−1": 1.75}, "DD-PBE0": {"+1/0": 1.35, "0/−1": 2.08}}, "methods_agree_on": {"the_stablest_charge": true, "the_sign_from_its_crystal": true, "the_sign_from_the_free_atom": true}, "by_charge": {"−1": {"mean_from_its_crystal_eV": {"r²SCAN": 0.58, "r²SCAN+rVV10": 0.63, "PBEsol": 0.77}, "mean_from_the_free_atom_eV": {"r²SCAN": -6.53, "r²SCAN+rVV10": -6.95, "PBEsol": -7.6, "HSE06": -5.79, "DD-PBE0": -5.79}, "r²SCAN_lowest_sites": {"cell 1": {"from_its_crystal_eV": 1.11, "charge_correction_in_that_eV": 0.32, "film's_bonds_changed": {"broken": {"Si–H": 1, "Si–C": 3}, "made": {"Si–C": 1, "C–H": 1}}, "neighbours_Å": "Si 2.21, C 2.21, Si 2.33, Si 2.33, Si 2.57", "guest's_Bader_charge_e": -1.7, "cell's_moment_μB": 0, "highest_filled_level": {"over_the_film's_valence_edge_eV": 1.67, "share_on_the_guest": 0.22}, "lowest_empty_level": {"over_the_film's_valence_edge_eV": 3.18, "share_on_the_guest": 0.29}, "atoms_within_3.6_Å_of_the_guest_xyz": "Si -0.88 -1.87 0.76; C 1.43 -0.35 -1.65; Si -0.12 2.23 0.64; Si -1.70 -0.07 -1.59; Si -0.86 0.35 2.40; H 1.88 -1.28 -1.26; H 2.32 -1.30 0.65; H 2.26 0.36 -1.72; H 3.01 0.27 0.24; H 2.49 -0.08 1.90; C 2.96 -0.50 1.01; H 1.17 1.84 -2.32; H -0.79 -2.27 -2.19; H 1.14 -2.32 1.99; C -1.01 -1.38 -2.80; C -1.15 2.22 2.26; C 0.10 -2.50 2.29; H 1.31 -3.19 0.01; Si 0.73 -0.88 -3.27; C -1.95 1.53 -2.59; H -0.06 -1.80 3.11; C -2.71 -2.24 0.76; H -0.96 1.89 -2.91"}, "cell 2": {"from_its_crystal_eV": 0.3, "charge_correction_in_that_eV": 0.31, "film's_bonds_changed": {"broken": {"Si–Si": 1, "Si–C": 1}}, "neighbours_Å": "C 2.07, Si 2.24, Si 2.28, Si 2.33", "cell's_moment_μB": 0, "atoms_within_3.6_Å_of_the_guest_xyz": "C -0.92 1.04 -1.54; Si -0.14 1.72 1.42; Si -1.73 -1.18 0.88; Si 0.88 -1.56 1.49; H 0.47 -2.27 -0.72; H -0.24 1.75 -2.01; H 2.29 0.81 -1.21; Si -2.24 1.76 -0.45; C -0.78 -2.51 1.75; H 2.11 2.38 -0.56; Si -1.74 0.05 -2.76; H 1.86 -2.60 1.00; C -1.29 3.05 0.56; H 3.13 0.50 1.16; C 0.08 -3.26 -1.01; C 2.78 1.78 -1.20; H 3.32 -0.42 -1.10; H 0.49 3.18 -1.43; C 1.72 -0.90 3.00; C 1.48 2.22 2.40"}, "cell 3": {"from_its_crystal_eV": 0.33, "charge_correction_in_that_eV": 0.23, "film's_bonds_changed": {"broken": {"Si–C": 2, "Si–H": 1}, "made": {"Si–C": 1}}, "neighbours_Å": "H 1.59, H 1.71, H 2.17, H 2.23, Si 2.26, Si 2.30", "cell's_moment_μB": 0, "atoms_within_3.6_Å_of_the_guest_xyz": "H 1.54 -0.39 -0.12; H -1.68 0.29 -0.21; H 0.40 -1.62 -1.39; H -0.68 -1.44 1.56; Si 0.18 1.46 1.72; Si 1.24 1.65 -1.01; H -1.37 -1.98 -1.21; Si -2.31 0.41 1.35; C -0.37 -2.42 -1.27; H 0.93 -1.94 2.03; C -0.08 -2.32 1.85; H 2.86 -0.19 1.17; H 1.66 1.19 -2.39; C -1.25 0.87 2.84; H 2.26 -0.87 -2.27; H -0.75 1.46 -2.96; Si 0.10 -3.44 0.30; H -2.80 0.81 -1.87"}}}, "0": {"mean_from_its_crystal_eV": {"r²SCAN+rVV10": 0.78, "PBEsol": 0.98}, "mean_from_the_free_atom_eV": {"r²SCAN": -6.38, "r²SCAN+rVV10": -6.8, "PBEsol": -7.39, "HSE06": -5.69, "DD-PBE0": -5.69}, "r²SCAN_lowest_sites": {"cell 1": {"from_its_crystal_eV": 0.84, "film's_bonds_changed": {"broken": {"Si–Si": 1, "Si–C": 2, "Si–H": 1}, "made": {"Si–C": 1, "C–H": 1}}, "neighbours_Å": "Si 2.29, Si 2.30, Si 2.36, Si 2.52", "guest's_Bader_charge_e": -1.9, "cell's_moment_μB": 1.0, "guest's_Hirshfeld_moment_μB": 0.48, "highest_filled_level": {"over_the_film's_valence_edge_eV": 1.0, "share_on_the_guest": 0.32}, "lowest_empty_level": {"over_the_film's_valence_edge_eV": 1.92, "share_on_the_guest": 0.28}, "atoms_within_3.6_Å_of_the_guest_xyz": "Si -0.27 2.18 0.63; Si -0.64 -2.07 0.79; Si -1.64 -0.05 -1.70; Si -0.82 0.24 2.37; H 2.31 -0.54 1.18; H 1.49 -2.31 -0.44; H 1.78 -0.69 -2.32; H 1.31 1.57 -2.20; C 0.62 -2.97 -0.36; H 2.87 -1.02 -0.44; C 3.15 -0.51 0.47; C -0.88 -1.39 -2.86; C -1.23 2.10 2.23; H -0.86 -2.30 -2.27; H 3.32 0.52 0.18; H 0.30 -3.14 -1.38; C 1.44 3.07 0.66; H 2.35 2.48 0.68; H 1.30 -2.48 2.09; C -2.49 -2.36 0.67; C 0.24 -2.61 2.36"}, "cell 2": {"film's_bonds_changed": {"broken": {"Si–C": 3, "Si–H": 1}, "made": {"Si–Si": 1, "C–H": 1}}, "neighbours_Å": "C 2.01, C 2.05, Si 2.31, Si 2.35", "cell's_moment_μB": 1.0, "guest's_Hirshfeld_moment_μB": 0.48, "highest_filled_level": {"over_the_film's_valence_edge_eV": 0.26, "share_on_the_guest": 0.3}, "lowest_empty_level": {"over_the_film's_valence_edge_eV": 1.07, "share_on_the_guest": 0.41}, "atoms_within_3.6_Å_of_the_guest_xyz": "C 0.05 0.97 -1.75; C -0.92 -1.80 0.37; H -1.58 -1.56 -0.49; Si 2.09 -0.92 0.34; Si 1.20 1.56 1.28; H -2.03 2.09 -0.42; Si -0.62 -0.27 -3.00; C 2.60 0.34 1.62; Si -1.23 2.40 -1.64; Si 1.73 1.43 -2.42; H -0.23 -0.64 3.24; Si -2.16 -1.86 1.76; H -2.71 -1.12 -1.74; H -1.51 0.52 3.08; H -2.50 -0.56 2.36; H 2.42 -0.16 2.57; C 3.12 -1.11 -1.25; Si -0.46 -3.52 -0.22"}, "cell 3": {"from_its_crystal_eV": 0.58, "film's_bonds_changed": {"broken": {"Si–C": 2, "Si–H": 1}, "made": {"Si–C": 1}}, "neighbours_Å": "H 1.60, H 1.70, H 2.18, H 2.21, Si 2.26, Si 2.30", "cell's_moment_μB": 1.0, "guest's_Hirshfeld_moment_μB": 0.01, "atoms_within_3.6_Å_of_the_guest_xyz": "H 1.55 -0.37 -0.11; H -1.67 0.25 -0.24; H 0.43 -1.63 -1.39; H -0.56 -1.43 1.59; Si 0.19 1.45 1.72; Si 1.28 1.62 -1.02; Si -2.27 0.37 1.35; H -1.34 -2.01 -1.19; C -0.33 -2.43 -1.25; C -0.01 -2.35 1.88; H 1.01 -2.01 2.07; H 2.88 -0.22 1.17; H 1.68 1.14 -2.38; C -1.23 0.86 2.85; H 2.33 -0.95 -2.16; H -0.71 1.43 -2.97; H -2.77 0.77 -1.88; Si 0.16 -3.44 0.32"}}}, "+1": {"mean_from_its_crystal_eV": {"r²SCAN": 1.65, "r²SCAN+rVV10": 1.68, "PBEsol": 1.67}, "mean_from_the_free_atom_eV": {"r²SCAN": -5.46, "r²SCAN+rVV10": -5.89, "PBEsol": -6.71, "HSE06": -4.86, "DD-PBE0": -4.86}, "r²SCAN_lowest_sites": {"cell 1": {"from_its_crystal_eV": 1.53, "charge_correction_in_that_eV": 0.23, "film's_bonds_changed": {"broken": {"Si–Si": 1, "Si–C": 2, "Si–H": 1}, "made": {"Si–C": 1, "C–H": 1}}, "neighbours_Å": "Si 2.32, Si 2.33, Si 2.42, Si 2.57", "guest's_Bader_charge_e": -1.7, "cell's_moment_μB": 0, "lowest_empty_level": {"over_the_film's_valence_edge_eV": 0.79, "share_on_the_guest": 0.32}, "atoms_within_3.6_Å_of_the_guest_xyz": "Si -0.70 -2.10 0.69; Si -0.32 2.20 0.69; Si -1.72 -0.09 -1.70; Si -0.90 0.29 2.40; H 2.27 -0.50 1.23; H 1.44 -2.34 -0.50; H 1.23 1.50 -2.15; H 1.71 -0.67 -2.32; H 2.77 -1.06 -0.40; C 0.57 -3.00 -0.43; C 3.08 -0.51 0.49; H 3.27 0.51 0.15; C -0.92 -1.39 -2.87; C -1.29 2.13 2.26; H -0.89 -2.32 -2.30; H 1.25 -2.44 2.03; C 1.39 3.05 0.67; C 0.19 -2.55 2.28; H 2.31 2.48 0.71; H 0.27 -3.18 -1.45; C -2.55 -2.34 0.63"}, "cell 2": {"from_its_crystal_eV": 1.92, "charge_correction_in_that_eV": 0.25, "film's_bonds_changed": {"broken": {"Si–Si": 1, "Si–C": 1}}, "neighbours_Å": "H 1.71, C 1.99, Si 2.37, Si 2.42", "cell's_moment_μB": 0, "atoms_within_3.6_Å_of_the_guest_xyz": "H 1.38 -0.92 0.43; C -1.18 1.02 -1.24; Si 0.44 -1.28 1.78; Si -0.26 1.83 1.48; H -0.45 1.76 -1.58; Si -1.94 -1.13 0.89; H 0.51 -2.35 -0.64; H 2.13 0.87 -1.09; Si -2.52 1.89 -0.30; C -0.94 -2.42 1.84; H 1.96 2.48 -0.46; Si -1.91 0.07 -2.60; H 3.02 0.53 1.28; C 2.61 1.86 -1.09; H 3.20 -0.31 -1.05; C -0.02 -3.27 -0.91; C -1.44 3.11 0.64; H 0.29 3.21 -1.40; C 1.54 -0.81 3.09"}, "cell 3": {"from_its_crystal_eV": 1.5, "charge_correction_in_that_eV": 0.23, "film's_bonds_changed": {"broken": {"Si–C": 3, "Si–H": 1}, "made": {"Si–C": 1, "C–C": 1}}, "neighbours_Å": "H 1.58, H 1.74, H 2.15, Si 2.18, H 2.29, Si 2.32", "cell's_moment_μB": 0, "lowest_empty_level": {"over_the_film's_valence_edge_eV": 1.21, "share_on_the_guest": 0.16}, "atoms_within_3.6_Å_of_the_guest_xyz": "H 1.52 -0.41 -0.14; H -1.70 0.36 -0.12; H 0.33 -1.49 -1.52; Si 0.29 1.01 1.91; H -0.77 -1.39 1.65; Si 1.21 1.73 -0.97; C -0.43 -2.26 -1.26; H -1.44 -1.85 -1.25; Si -2.39 0.48 1.37; H 0.89 -1.83 2.10; C -0.12 -2.23 1.92; H 2.84 -0.13 1.17; H 1.59 1.22 -2.33; C -1.28 0.97 2.83; H 2.30 -0.81 -2.20; Si 0.07 -3.27 0.32; H -0.80 1.54 -2.93; H -2.86 0.87 -1.84"}}}}, "charges_with_no_value": {"+2": "In r²SCAN a hole lies in the film, or in a new bond between its anions, in most or all of the cells.", "+3": "In r²SCAN a hole lies in the film, or in a new bond between its anions, in most or all of the cells."}, "doubts": ["Some of these results are doubtful; see the notes after them."], "notes_on_the_results": {"doubts": ["No lower charge than the stablest was tried.", "At charge 0 in cell 3, in r²SCAN, r²SCAN+rVV10 and PBEsol, a hole lies in the film, or in a new bond between its anions.", "At charge 0 in cell 3, in HSE06 and DD-PBE0, much of the spin lies in the film, away from the guest."]}, "run_times": ["the guest's starting places, by geometry alone, 3 runs: 16 to 17 s each on 4 vCPUs (AMD EPYC).", "relaxations with a learned potential, and not DFT, 30 runs (145 atoms): 6 to 35 s each on one shared H100.", "relaxations at each charge, in r²SCAN at the searches' cutoff, in our DFT code, 3 runs (145 atoms): 1,917 to 2,352 s each on 16 vCPUs (Intel Xeon 6975P-C).", "relaxations at each charge, in r²SCAN at the searches' cutoff, in our DFT code, 6 runs (145 atoms): 157 to 2,179 s each on 4 vCPUs (AMD EPYC 9755, Intel Xeon).", "single points in r²SCAN, then r²SCAN+rVV10, then PBEsol, with the search for lower states, in our DFT code, 12 runs (144 to 145 atoms): 31 to 334 s each on 8 vCPUs (AMD EPYC, AMD EPYC 9755, Intel Xeon, Intel Xeon 6975P-C).", "single points in HSE06, then DD-PBE0, with the search for lower states, in our DFT code, 3 runs (144 atoms): 13 to 19 s each on one H200.", "relaxations of the film with the guest taken out, in r²SCAN at the searches' cutoff, in our DFT code, 3 runs (144 atoms): 190 to 232 s each on 4 vCPUs (AMD EPYC 9755).", "single points in r²SCAN, with the search for lower states, in our DFT code, 3 runs (144 atoms): 51 to 334 s each on 8 vCPUs (AMD EPYC 9755).", "single points in HSE06, then DD-PBE0, with the search for lower states, in our DFT code, 8 runs (145 atoms): 22 to 42 s each on one H100.", "single points in HSE06, then DD-PBE0, with the search for lower states, in our DFT code (145 atoms): 625 s on 16 vCPUs (Intel Xeon 6975P-C).", "the free atom in r²SCAN, in our DFT code (1 atoms): 272 s on 8 vCPUs (AMD EPYC).", "the free atom in r²SCAN+rVV10, in our DFT code (1 atoms): 353 s on 8 vCPUs (AMD EPYC).", "the free atom in PBEsol, in our DFT code (1 atoms): 389 s on 8 vCPUs (AMD EPYC).", "the free atom in HSE06, in our DFT code (1 atoms): 138 s on 8 vCPUs (AMD EPYC).", "the free atom in DD-PBE0, in our DFT code (1 atoms): 143 s on 8 vCPUs (AMD EPYC).", "the guest's own crystal, relaxed in r²SCAN, in our DFT code (1 atoms): 13 s on 8 vCPUs (AMD EPYC).", "the guest's own crystal, relaxed in r²SCAN+rVV10, in our DFT code (1 atoms): 15 s on 8 vCPUs (AMD EPYC).", "the guest's own crystal, relaxed in PBEsol, in our DFT code (1 atoms): 10 s on 8 vCPUs (AMD EPYC)."]}